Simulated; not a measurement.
{"formula": "SrInF5", "space_group": "C2/c", "property": "electric field gradients and quadrupole couplings", "method": {"name": "r²SCAN", "program": "dft", "known_error": "In our tests on 74 crystals, 83 quadrupole couplings of various elements lay typically 10% from the measured ones, and within 25% four times in five, though small ones can be far off."}, "notes": ["The gradients are for atoms at rest. Vzz is the tensor's principal value of largest size. A coupling is the size of eQVzz/h, for the isotope's tabulated quadrupole moment Q (Stone, IAEA, INDC(NDS)-0833, 2021). A site's number counts its element's sites in the structure's order.", "Spin–orbit coupling is left out, which can move the gradients at and beside In. In our tests it moved some heavy elements' by next to nothing, and Bi's in Bi₂Se₃ by over half.", "The remaining notes are on the crystal's structure and ground state.", "The gap of a halide in r²SCAN is typically 25 to 35% too narrow, by our tests."], "caution": "Some of these results are doubtful; see the notes after them.", "values": {"sites": {"Sr": {"Vzz_1e21_V_per_m2": 3.52, "asymmetry": 0.4, "isotope": "87Sr", "quadrupole_coupling_size_MHz": 26.0, "highest_NQR_line_MHz": 4.27}, "In": {"Vzz_1e21_V_per_m2": -5.04, "asymmetry": 0.74, "Vzz_axis": "along b", "isotope": "115In", "quadrupole_coupling_size_MHz": 94.0, "highest_NQR_line_MHz": 15.0}, "F1": {"Vzz_1e21_V_per_m2": 8.04, "asymmetry": 0.19}, "F2": {"Vzz_1e21_V_per_m2": 5.51, "asymmetry": 0.3}, "F3": {"Vzz_1e21_V_per_m2": -6.99, "asymmetry": 0.89}}}, "structure": {"cell": {"a": 4.264, "b": 15.231, "c": 5.497, "beta": 92.7}, "sites": [["Sr", "4e", 0, 0.1726, 0.25], ["In", "4e", 0, 0.4244, 0.25], ["F", "4e", 0, 0.8763, 0.25], ["F", "8f", 0.0095, 0.3139, 0.0044], ["F", "8f", 0.2346, 0.4658, 0.5988]], "relaxed_in": "r²SCAN", "starting_structure": "a calculated one, made by putting other elements into a structure from the Materials Project or the Crystallography Open Database and relaxing it with the learned potential PET-OMat"}, "ground_state": {"method": "r²SCAN", "program": "dft", "energy_above_hull_meV_per_atom": 0, "magnetic_order": "none"}, "notes_on_the_results": {"notes": ["By Löwdin's projections, In's p orbital along the axis of Vzz holds 0.35 electrons, and the two across it 0.33 each on average. These counts move charge from anions to cations, so they compare only between sites with like neighbours, and to about 0.03 electron. In our tests an imbalance of under 0.2 electron followed the gradient poorly.", "Where the asymmetry is near 1, Vzz's sign and axis say little."]}, "run_times": {"this_property": ["r²SCAN single point with electric field gradients (14 atoms, 216 k-points): 19 s on 4 vCPUs (AMD EPYC).", "r²SCAN single point (14 atoms, 216 k-points): 21 s on 4 vCPUs (AMD EPYC).", "Together these used 2.7 vCPU-minutes."]}}